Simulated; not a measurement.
{"formula": "SrMgSi", "space_group": "Pnma", "property": "a calculation that gave no result", "of": {"calculation": "band gap's change with temperature"}, "method": {"name": "the non-adiabatic theory of Allen, Heine and Cardona, with r²SCAN's electrons and harmonic phonons from displaced atoms in a supercell", "program": "dft"}, "notes": ["The remaining notes are on the crystal's structure and ground state.", "A real form can lie above another if it is made at high pressure or temperature. DFT can also misrank two forms, as r²SCAN puts rutile above anatase, and hcp Co above bcc."], "caution": "The crystal's structure or ground state is in some doubt; see the notes after the results.", "structure": {"cell": {"a": 7.82, "b": 4.597, "c": 8.476}, "sites": [["Sr", "4c", 0.0139, 0.25, 0.1843], ["Mg", "4c", 0.1427, 0.25, 0.5646], ["Si", "4c", 0.2824, 0.25, 0.8923]], "relaxed_in": "r²SCAN", "starting_structure": "a calculated one from the Materials Project"}, "ground_state": {"method": "r²SCAN", "program": "dft", "energy_above_hull_meV_per_atom": 12, "magnetic_order": "none"}, "notes_on_the_results": {"notes": ["The long polar waves need the crystal's Born charges, which couldn't be had. In r²SCAN the least direct gap is under our limit of 0.3 eV, below which the response to a field may not be converged.", "The remaining notes are on the crystal's structure and ground state.", "The crystal lies 12 meV per atom above another structure of this formula, one built by analogy with a form of BaMgSi, in space group P4/nmm.", "In r²SCAN, a gap as narrow as this crystal's is often half the real one, or less."]}, "run_times": {"this_calculation": ["r²SCAN DFPT permittivity and Born charges with their ground state (12 atoms, 128 k-points, 686-point k-mesh for the density and further k-points of its own for the field's response): 77 s on 16 vCPUs (AMD EPYC).", "The learned potential PET-OMAD, relaxation, and quasi-harmonic phonons in supercells (12-atom unit cell): 1.7 min on 4 vCPUs (AMD EPYC).", "r²SCAN single point, 7 runs (12 atoms, 128 k-points): 11 to 16 s each on 4 vCPUs (AMD EPYC), summing to 96 s.", "r²SCAN single point with band energies, 7 runs (12 atoms): from 8 s (90 k-points, bands at 113 k-points) to 10 s (72 k-points, bands at 104 k-points) on 16 vCPUs (AMD EPYC), summing to 62 s.", "The learned potential PET-MAD, relaxation, and quasi-harmonic phonons in supercells (12-atom unit cell): 2.1 min on 4 vCPUs (AMD EPYC).", "Together these used 59 vCPU-minutes."]}}